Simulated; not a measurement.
{"formula": "PtVTe4", "space_group": "C2/m", "property": "electric field gradients and quadrupole couplings", "method": {"name": "r²SCAN+rVV10", "program": "dft", "known_error": "These runs use the DFT code's usual PAW data, as the ground state did."}, "notes": ["The gradients are for atoms at rest. Vzz is the tensor's principal value of largest size. A coupling is the size of eQVzz/h, for the isotope's tabulated quadrupole moment Q (Stone, IAEA, INDC(NDS)-0833, 2021). A site's number counts its element's sites in the structure's order.", "Spin–orbit coupling is left out, which can move the gradients at and beside Pt and Te. In our tests it moved some heavy elements' by next to nothing, and Bi's in Bi₂Se₃ by over half.", "We haven't compared a gradient at Pt with measurement, so the known error doesn't cover it.", "The gradients are those of the magnetic state, whose order, uneven filling of the orbitals or slight distortion can give a site a gradient or an asymmetry that the structure's symmetry forbids. Where it makes a site's atoms differ, the largest is given. An NQR line leaves out the hyperfine field of that order, which would split it.", "The remaining notes are on the crystal's structure and ground state.", "r²SCAN+rVV10 can give a metal moments that are too large, or that the real one lacks, and can choose the wrong order."], "caution": "Some of these results are doubtful; see the notes after them.", "structure": {"cell": {"a": 12.818, "b": 3.802, "c": 6.731, "beta": 100.17}, "sites": [["Pt", "2a", 0, 0, 0], ["V", "2d", 0, 0.5, 0.5], ["Te", "4i", 0.1251, 0, 0.3677], ["Te", "4i", 0.3783, 0, 0.1214]], "relaxed_in": "r²SCAN+rVV10", "starting_structure": "a calculated one from the Alexandria database"}, "values": {"sites": {"Pt": {"Vzz_1e21_V_per_m2": -6.59, "asymmetry": 0.56, "Vzz_axis": "along b"}, "V": {"Vzz_1e21_V_per_m2": -4.71, "asymmetry": 0.85, "isotope": "51V", "quadrupole_coupling_size_MHz": 5.92, "highest_NQR_line_MHz": 1.17}, "Te1": {"Vzz_1e21_V_per_m2": 35.9, "asymmetry": 0.54}, "Te2": {"Vzz_1e21_V_per_m2": -39.1, "asymmetry": 0.13}}}, "ground_state": {"method": "r²SCAN+rVV10", "program": "dft", "energy_above_hull_meV_per_atom": 101, "magnetic_order": "ferromagnetic", "kind_of_order_is_decided_in_this_method": false}, "notes_on_the_results": {"notes": ["By Löwdin's projections in the DFT code, Pt's d orbitals hold 8.89 electrons, and dxy + dx²−y² − (dxz + dyz)/2 − dz² is −0.02, with z along the axis of Vzz. These counts move charge from anions to cations, so they compare only between sites with like neighbours, and to about 0.03 electron. A positive imbalance makes Vzz more positive, but uneven p orbitals, which aren't counted, often outweigh it.", "The gradient at Pt is what is left of large parts that cancel.", "At V, Te1 and Te2, a coarser mesh of k-points may change the gradient by up to a quarter, or by 0.04 × 10²¹ V/m² where it is small.", "Where the asymmetry is near 1, Vzz's sign and axis say little.", "The remaining notes are on the crystal's structure and ground state.", "The magnetic order is undecided, since the lowest states are too close to rank with confidence."]}, "run_times": {"this_property": ["r²SCAN+rVV10 single point with electric field gradients (6 atoms, 2,592 k-points, spin-polarised): 73 s on 16 vCPUs (Intel Xeon).", "r²SCAN+rVV10 single point with electric field gradients on a coarser k-mesh as a check (6 atoms, 1,250 k-points, spin-polarised): 40 s on 16 vCPUs (Intel Xeon).", "r²SCAN+rVV10 single point (6 atoms, 640 k-points, spin-polarised): 68 s on 16 vCPUs (Intel Xeon).", "Together these used 48 vCPU-minutes."]}}